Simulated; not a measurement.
{"formula": "NpS2Br2", "space_group": "C2/m", "property": "refractive index and optical absorption", "method": {"name": "r²SCAN+rVV10 by independent particles, moved to HSE06's gap, without excitons, local fields, phonons or spin–orbit coupling", "program": "dft", "known_error": "We have no test on magnets, and in our tests on 54 other crystals with direct gaps over 1.2 eV, it missed the refractive index measured below the gap by 3% on average."}, "notes": ["Spin–orbit coupling, which is left out, splits a partly filled f shell, and may change the gap and this spectrum markedly.", "The onsets share the error of HSE06's gap. We have no test on such magnets, and in our tests on four magnetic dioxides of actinides HSE06 missed the measured gap by 0.3 eV on average.", "The remaining notes are on the crystal's structure and ground state.", "A partly filled 5f shell has several states in r²SCAN, and a calculation can end in one that is up to 0.1 eV per atom above the lowest, with another gap and another ranking of the magnetic orders.", "The ground state's moments on neptunium are the spins alone, without the orbital moments that spin–orbit coupling brings. The real moments on neptunium, and their order, may be quite different, or they may vanish.", "r²SCAN puts the filled 5f levels of neptunium too high and the empty ones too low, so the real gap may be much wider than r²SCAN's, as it was by 1.5 to 2 eV in our tests of three dioxides.", "r²SCAN+rVV10 can choose the wrong magnetic order, or give one to a crystal that really has none."], "caution": "The crystal's structure or ground state is in some doubt; see the notes after the results.", "values": {"refractive_index_at_long_wavelengths": 2.24, "electronic_permittivity": 5.02, "refractive_index_at_589_nm": 2.66, "refractive_index_at_589_nm_by_polarisation": {"at 7° from c": 2.39, "nearly perpendicular to the bc plane": 2.5, "at 4° from b": 3.04}, "birefringence_at_long_wavelengths": 0.2, "birefringence_at_589_nm": 0.645, "abbe_number": null, "onset_of_direct_absorption_at_1_per_μm_eV": 2.11, "onset_above_band_gap_eV": 0.07, "onset_of_direct_absorption_at_10_per_μm_eV": 2.38, "direct_absorption_at_589_nm_per_μm": 0.78, "efficiency_of_an_ideal_solar_cell_0.5_μm_thick_by_direct_absorption_percent": 19.9}, "structure": {"cell": {"a": 7.076, "b": 12.891, "c": 6.97, "beta": 112.5}, "sites": [["Np", "4g", 0, 0.145, 0], ["S", "4i", 0.1184, 0, 0.3146], ["S", "4i", 0.3085, 0, 0.1551], ["Br", "8j", 0.2415, 0.1942, 0.753]], "relaxed_in": "r²SCAN+rVV10", "starting_structure": "a calculated one from the Alexandria database"}, "ground_state": {"method": "r²SCAN+rVV10", "program": "dft", "energy_above_hull_meV_per_atom": 33, "magnetic_order": "antiferromagnetic"}, "notes_on_the_results": {"notes": ["Every transition is moved up by 1.02 eV, which makes the least direct gap 2.08 eV, as in HSE06. The band gap in HSE06 is 2.04 eV, and without phonons nothing is absorbed between the two.", "The transition across r²SCAN+rVV10's least direct gap is forbidden or nearly so: its Kane energy 2|p|²/m is under 0.01 eV. No transition at that point up to 3.0 eV higher has a mean Kane energy of 1 eV.", "Some polarisation reaches 1 per μm at 2.09 eV, and at 2.23 eV all of them do, a spread of 0.13 eV. The first polarisation lies at 4° from b and the last at 23° from a, 81° apart.", "Up to 9 eV, the mean ε₂, smoothed by 0.1 eV, has peaks of 2.2 at 2.5 eV, 2.8 at 4.4 eV and 6.2 at 8.2 eV.", "Light of 589 nm lies above the direct gap, so the index there is the real part of a complex one, which we haven't tested and which can change fast with the wavelength. The mean index doesn't rise from 656 nm to 486, where it is 2.44 and 2.34, so it has no Abbe number.", "Sunlight (AM1.5G) offers 13.6 mA/cm² above the band gap of 2.04 eV, of which a film 500 nm thick on a mirror, with no reflection at its front, absorbs 12.4. With only the radiative loss of a perfect absorber with that gap, a film's efficiency would be 19.9%.", "In a magnet one shift for all transitions is crude, and those within an ion's own shell, which colour many such crystals, are missing. Its magnetic order, with its orbitals, has less symmetry than the given structure, and so adds to any difference between polarisations. Domains, or warmth, would average that part out. Local fields would lower the index and the absorption most for light polarised perpendicular to its layers. In our tests on four layered semiconductors, that index less the one within the layers was 0.2 to 0.6 too high, so a large birefringence may be half the real one, and a small one many times too small or of the wrong sign. With Np, spin–orbit coupling could lower the edge by anything from almost nothing to about 1.2 eV, and no value from this spectrum is corrected for that. If p, d or f levels of Np form a band edge, spin–orbit coupling mixes them, which can brighten a weak or forbidden transition, though not one that parity forbids, and can shrink the spread between polarisations. r²SCAN+rVV10 misplaces the f levels of Np, so the transitions from or to them are unreliable.", "The remaining notes are on the crystal's structure and ground state.", "In its magnetic order, a distortion strains the crystal by up to 0.3% and shifts atoms by up to 0.03 Å, which is averaged out in the structure that is given."]}, "run_times": {"this_property": ["HSE06 single point with band energies, 2 runs (20 atoms, 18 k-points, bands at 7 k-points, spin-polarised): 9.2 to 23 min each on 32 vCPUs (AMD EPYC).", "PBEsol+U single point, 2 runs (20 atoms, 4 k-points, spin-polarised): 28 to 81 s each on 4 vCPUs.", "PBEsol+U search for the lowest filling of the orbitals (20 atoms, 4 k-points, spin-polarised, light settings): 4.3 min on 4 vCPUs (Intel Xeon).", "r²SCAN+rVV10 single point with independent-particle optics, 2 runs (20 atoms, 80 k-points, spin-polarised): 2.3 min (1 k-point for the optics, 80 empty bands) and 53 min (152 empty bands, k·p interpolation between the k-points) on 16 vCPUs (Intel Xeon).", "Together these used 32 vCPU-hours."]}}